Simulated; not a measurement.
{"series": "W adatoms on Pt(111), with a pseudomorphic cap beneath them", "what_changes": "the cap", "about": "These values are gathered from the members' own records, and the series may have further members that aren't given here. A pair of members is compared in the methods that have both. The methods disagree on it if two put it in opposite orders, each by more than any stated margin, and it's otherwise too close to tell if one is within that margin. Signs are counted likewise. A percentage is null where the mean size is within the margin. Agreement between methods doesn't show that they're right.", "quantities": [{"quantity": "barrier for hopping, in the easiest direction, in eV", "methods_and_checks": [{"for": ["none"], "about": "Plane-wave PAW in the DFT code. Sites and paths were searched on a learned potential that was corrected to each member's first method, and were converged in every semilocal one, while any hybrid's values are single points. A barrier for hopping is the highest saddle on the lowest route that was found from the adatom's lowest site to a copy of it, less that site's energy. On flat faces, mostly of metals, r²SCAN+rVV10's barriers have a median error of 26% against 87 measurements, which misses our mark of 20%."}, {"for": ["1 Ru layer", "2 Ru layers", "1 Ag layer", "2 Ag layers"], "about": "Plane-wave PAW in the DFT code. Sites and paths were searched on a learned potential that was corrected to each member's first method, and were converged in every semilocal one, while any hybrid's values are single points. A barrier for hopping is the highest saddle on the lowest route that was found from the adatom's lowest site to a copy of it, less that site's energy. On flat faces, mostly of metals, r²SCAN+rVV10's barriers have a median error of 26% against 87 measurements, which misses our mark of 20%. No strained, capped, alloyed or partly covered metal was among them."}], "members": [{"member": "none", "note": "Its own record lists a doubt.", "r²SCAN+rVV10": 0.42, "PBEsol": 0.42, "RPBE": 0.381}, {"member": "1 Ru layer", "note": "Its own record lists a doubt, and the adatom is only metastable on the surface. A rearranged structure has an adsorption energy of -9.41 eV in PBEsol.", "PBEsol": 0.475, "r²SCAN+rVV10": 0.445, "RPBE": 0.433}, {"member": "2 Ru layers", "note": "Its own record lists a doubt.", "r²SCAN+rVV10": 0.656, "PBEsol": 0.641, "RPBE": 0.586}, {"member": "1 Ag layer", "note": "Its own record lists a doubt.", "PBEsol": 0.056, "r²SCAN+rVV10": 0.077, "RPBE": 0.035}, {"member": "2 Ag layers", "note": "Its own record lists a doubt.", "PBEsol": 0.026, "r²SCAN+rVV10": 0.022, "RPBE": 0.035}], "agreement": {"margin": 0.02, "all methods": {"on_each_member's_sign": {"agree": 5, "disagree": 0}, "on_each_pair's_order": {"agree": 9, "disagree": 0, "too_close_to_tell": 1}}, "PBEsol against r²SCAN+rVV10": {"on_each_member's_sign": {"agree": 5, "disagree": 0}, "on_each_pair's_order": {"agree": 10, "disagree": 0}, "mean_difference": -0.0004, "mean_absolute_difference_as_percent_of_the_mean_size": 4.3, "mean_absolute_difference_in_changes_between_members_as_percent_of_their_mean_size": 7.4}, "RPBE against r²SCAN+rVV10": {"on_each_member's_sign": {"agree": 5, "disagree": 0}, "on_each_pair's_order": {"agree": 9, "disagree": 0, "too_close_to_tell": 1}, "mean_difference": -0.03, "mean_absolute_difference_as_percent_of_the_mean_size": 10.9, "mean_absolute_difference_in_changes_between_members_as_percent_of_their_mean_size": 12.0}}}, {"quantity": "barrier for exchange with a surface atom, in eV", "methods_and_checks": [{"for": ["none"], "about": "Plane-wave PAW in the DFT code. Sites and paths were searched on a learned potential that was corrected to each member's first method, and were converged in every semilocal one, while any hybrid's values are single points. In an exchange the adatom takes a surface atom's place, and that atom becomes the adatom. On flat faces, mostly of metals, r²SCAN+rVV10's barriers have a median error of 26% against 87 measurements, which misses our mark of 20%."}, {"for": ["1 Ru layer"], "about": "Plane-wave PAW in the DFT code. Sites and paths were searched on a learned potential that was corrected to each member's first method, and were converged in every semilocal one, while any hybrid's values are single points. In an exchange the adatom takes a surface atom's place, and that atom becomes the adatom. On flat faces, mostly of metals, r²SCAN+rVV10's barriers have a median error of 26% against 87 measurements, which misses our mark of 20%. No strained, capped, alloyed or partly covered metal was among them."}], "members": [{"member": "none", "note": "Its own record lists a doubt.", "r²SCAN+rVV10": 0.967, "PBEsol": 1.258, "RPBE": 0.863}, {"member": "1 Ru layer", "note": "Its own record lists a doubt, and the adatom is only metastable on the surface. A rearranged structure has an adsorption energy of -9.41 eV in PBEsol.", "PBEsol": 0.829, "r²SCAN+rVV10": 0.707, "RPBE": 0.55}], "agreement": {"margin": 0.02, "all methods": {"on_each_member's_sign": {"agree": 2, "disagree": 0}, "on_each_pair's_order": {"agree": 1, "disagree": 0}}, "PBEsol against r²SCAN+rVV10": {"on_each_member's_sign": {"agree": 2, "disagree": 0}, "on_each_pair's_order": {"agree": 1, "disagree": 0}, "mean_difference": 0.207, "mean_absolute_difference_as_percent_of_the_mean_size": 24.7, "mean_absolute_difference_in_changes_between_members_as_percent_of_their_mean_size": 65.0}, "RPBE against r²SCAN+rVV10": {"on_each_member's_sign": {"agree": 2, "disagree": 0}, "on_each_pair's_order": {"agree": 1, "disagree": 0}, "mean_difference": -0.13, "mean_absolute_difference_as_percent_of_the_mean_size": 15.6, "mean_absolute_difference_in_changes_between_members_as_percent_of_their_mean_size": 20.4}}}, {"quantity": "adsorption energy, in eV", "methods_and_checks": ["Plane-wave PAW in the DFT code. Sites and paths were searched on a learned potential that was corrected to each member's first method, and were converged in every semilocal one, while any hybrid's values are single points. An adsorption energy is from the clean slab and the free atom, and is negative where the atom binds. Against 26 measured adsorption energies of metal atoms, nearly all on metals, r²SCAN+rVV10's median error is 26% (0.53 eV; always guessing the measured median gives 15%), and it binds too strongly in 21. That misses our mark of 10%."], "members": [{"member": "none", "note": "Its own record lists a doubt.", "r²SCAN+rVV10": -6.372, "PBEsol": -7.061, "RPBE": -5.894}, {"member": "1 Cu layer", "note": "Its own record lists a doubt, and the adatom is only metastable on the surface. A rearranged structure has an adsorption energy of -6.25 eV in r²SCAN+rVV10.", "r²SCAN+rVV10": -4.845, "PBEsol": -5.736, "RPBE": -4.124}, {"member": "2 Cu layers", "note": "Its own record lists a doubt, and the adatom is only metastable on the surface. A rearranged structure has an adsorption energy of -5.97 eV in PBEsol.", "PBEsol": -5.063, "r²SCAN+rVV10": -4.238, "RPBE": -3.462}, {"member": "1 Ru layer", "note": "Its own record lists a doubt, and the adatom is only metastable on the surface. A rearranged structure has an adsorption energy of -9.41 eV in PBEsol.", "PBEsol": -8.617, "r²SCAN+rVV10": -7.81, "RPBE": -7.274}, {"member": "2 Ru layers", "note": "Its own record lists a doubt.", "r²SCAN+rVV10": -6.706, "PBEsol": -7.596, "RPBE": -6.178}, {"member": "1 Ag layer", "note": "Its own record lists a doubt.", "PBEsol": -2.953, "r²SCAN+rVV10": -2.585, "RPBE": -2.024}, {"member": "2 Ag layers", "note": "Its own record lists a doubt.", "PBEsol": -2.807, "r²SCAN+rVV10": -2.416, "RPBE": -1.91}], "agreement": {"margin": 0.02, "all methods": {"on_each_member's_sign": {"agree": 7, "disagree": 0}, "on_each_pair's_order": {"agree": 21, "disagree": 0}}, "PBEsol against r²SCAN+rVV10": {"on_each_member's_sign": {"agree": 7, "disagree": 0}, "on_each_pair's_order": {"agree": 21, "disagree": 0}, "mean_difference": -0.694, "mean_absolute_difference_as_percent_of_the_mean_size": 13.9, "mean_absolute_difference_in_changes_between_members_as_percent_of_their_mean_size": 10.2}, "RPBE against r²SCAN+rVV10": {"on_each_member's_sign": {"agree": 7, "disagree": 0}, "on_each_pair's_order": {"agree": 21, "disagree": 0}, "mean_difference": 0.587, "mean_absolute_difference_as_percent_of_the_mean_size": 11.7, "mean_absolute_difference_in_changes_between_members_as_percent_of_their_mean_size": 5.1}}}]}